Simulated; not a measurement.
{"formula": "TbV4Fe8", "space_group": "I4/mmm", "property": "surface energy and work function", "of": {"face": "(1 0 0)", "terminations": ["half a plane of V, with Fe at 0.74 Å beneath it as cut", "half a plane of V, with TbV2Fe2 at 1.22 Å beneath it as cut"]}, "method": {"name": "r²SCAN on a slab", "program": "our DFT code", "known_error": "In our r²SCAN tests on four faces of Fe and Ni, work functions were 0.25 to 1.0 eV too low, and Fe's mean surface energy matched measurement; other magnets' are untested."}, "notes": ["The surface stress is rough: in our test on one face of a metal, it went from 0.8 to 1.9 N/m with the mesh and the thickness.", "The moments are sizes, for each element's outermost atoms, however deep those lie. Each is within a sphere whose radius is about 0.4 of its atom's shortest bond, so a change in that bond at the face changes the value by that alone.", "The cut leaves half of one plane on each side, and a face that ends in a whole plane can have very different values.", "The slab's two sides differ, so its energy and stress are their means, and any pair of numbers is in the order of the terminations.", "The slab is bare and stoichiometric. A learned potential (PET-OMat) chose its cut and starting positions, from which r²SCAN relaxed it, with its middle held. A reconstruction may have been missed, and no other thickness was tried.", "The remaining notes are on the crystal's structure and ground state.", "Tb is calculated as trivalent, with its 4f electrons held in the core, so their moment and levels are left out. Its PAW file is pslibrary's, regenerated with an added f projector that was set by agreement with VASP.", "r²SCAN puts the magnetic metals Cr, Fe and Co too low in energy beside many of their compounds, so one that has been made can seem unstable, most of all where that element is among its competing phases.", "r²SCAN can give a metal moments that are too large, or that the real one lacks, and can choose the wrong order."], "caution": "Some of these results are doubtful; see the notes after them.", "values": {"mean_surface_energy_J_per_m2": 2.38, "work_function_eV": [4.4, 4.02], "mean_tensile_surface_stress_averaged_over_directions_N_per_m": 0.1, "outer_atoms_move_out_from_slab_middle_A": [{"V": -0.1}, {"V": -0.18}], "moment_within_spheres_of_topmost_atoms_μB": [{"V": 2.53, "Fe": 2.95}, {"V": 1.16, "Fe": 2.86}], "their_moment_within_spheres_in_the_crystal_μB": [{"V": 1.38, "Fe": 2.57}, {"V": 1.38, "Fe": 2.57}]}, "structure": {"cell": {"a": 8.618, "c": 4.745}, "sites": [["Tb", "2a", 0, 0, 0], ["V", "8i", 0.3581, 0, 0], ["Fe", "8f", 0.25, 0.25, 0.25], ["Fe", "8j", 0.2727, 0.5, 0]], "relaxed_in": "r²SCAN", "starting_structure": "a calculated one from the Materials Project", "slab": {"atoms": 78, "thickness_A": 12.9, "surface_cell": {"a": 8.62, "b": 9.49, "gamma": 90.0}}}, "ground_state": {"method": "r²SCAN", "program": "our DFT code", "energy_above_hull_meV_per_atom": 76, "magnetic_order_without_4f_moments": "ferrimagnetic"}, "notes_on_the_results": {"notes": ["The slab was started in the crystal's magnetic order, and no other was tried, but the spins of some V atoms near a face turned over.", "The cut breaks 24.5 V–Fe (2.63 to 2.65 Å), 14.7 Fe–Fe (2.47 to 2.77 Å), 14.7 Tb–Fe (3.08 to 3.27 Å), 6.1 V–V (2.45 to 2.94 Å) and 3.7 Tb–V (3.09 Å) bonds per nm², for the two new faces together.", "Another cut of this face gives 2.31 J/m², as the mean of its two sides."]}, "run_times": {"this_property": ["The learned potential PET-OMat, first guess at the structure, which DFT may not use (13 atoms): 9 s on 4 vCPUs (Intel Xeon).", "The learned potential PET-OMat, screening and relaxations of candidate slabs, 3 runs (at most 96 atoms): from 66 s (1 face) to 3.2 min (12 faces) on 16 vCPUs (AMD EPYC), summing to 5.6 min.", "Our DFT code, r²SCAN relaxation in a fixed cell, 5 runs (spin-polarised, cell with vacuum): from 2.0 min (26 atoms, 64 k-points, 5 steps) to 15 min (78 atoms, 20 k-points, 8 steps) on 16 vCPUs (AMD EPYC), summing to 30 min.", "Our DFT code, r²SCAN single point, 9 runs (spin-polarised): from 94 s (13 atoms, 1,296 k-points) to 10 min (78 atoms, 42 k-points, cell with vacuum) on 16 vCPUs (AMD EPYC), summing to 34 min.", "Together these used 19 vCPU-hours.", "These runs were for 5 cuts of its faces together."]}}